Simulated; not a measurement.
{"formula": "ZrTiPdAg", "space_group": "P4mm", "property": "magnetic ground state among collinear orders", "method": {"name": "r²SCAN", "program": "dft", "known_error": "On metals with no moment on V to Ni or in an f shell in our tests, it told rightly whether a magnet has a net moment or is an antiferromagnet in 4 of 7, gave moments to 7 of 18 that have no magnetic order, and made weak magnets' moments several times too large. Its competing phases and elements may have used any of our builds. Put on one zero, their energies agreed within 0.13 meV per atom in nine of ten, but about one magnetic run in fifty ended in another state."}, "notes": ["The moments are spins alone, and a site's is that within a sphere whose radius is about 0.4 of its atom's shortest bond."], "caution": "Some of these results are doubtful; see the notes after them.", "structure": {"cell": {"a": 3.35, "c": 6.332}, "sites": [["Zr", "1a", 0, 0, 0], ["Ti", "1b", 0.5, 0.5, 0.2894], ["Pd", "1b", 0.5, 0.5, 0.7665], ["Ag", "1a", 0, 0, 0.5165]], "relaxed_in": "r²SCAN", "starting_structure": "a calculated one from the Alexandria database"}, "values": {"magnetic_order": "antiferromagnetic", "kind_of_order_is_decided_in_this_method": true, "net_moment_μB_per_formula_unit": 0.0, "site_moments_μB": {"Ti": [0.61, -0.61]}, "list_of_orders": [{"order": "the ground state's order (spins opposed in all of the Ti–Ti pairs at 3.35 Å and all at 6.33 Å)", "energy_meV_per_magnetic_atom": -9.0}, {"order": "spins opposed in all of the Ti–Ti pairs at 3.35 Å and none at 6.33 Å", "energy_meV_per_magnetic_atom": -6.0}, {"order": "no moments", "energy_meV_per_magnetic_atom": 0}]}, "ground_state": {"method": "r²SCAN", "program": "dft", "energy_above_hull_meV_per_atom": 42}, "notes_on_the_results": {"notes": ["By their coarse meshes of k-points, the list's energies can be several meV off.", "Spins are opposed in all of the Ti–Ti pairs at 3.35 Å and in none at 4.74 Å. The spins form alternating (111) layers, 2.2 Å apart. Only some starts reach its moments, and DFT often gives such a metal moments that the real one lacks, so this one's may not be real.", "This is the lowest state found from nine collinear starts. The list's distances and energies, per Ti, are from rougher runs with fewer k-points, on the structure relaxed from parallel spins. With the full k-points, and relaxed only where that promised a gain, this state lies 7.9 meV per Ti below the state without moments. Relaxing this order promised next to no gain, so its structure is the one to which the parallel start relaxed."]}}